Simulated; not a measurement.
{"formula": "Ru2MnGa", "space_group": "Fm-3m", "property": "pair of antisites", "of": {"defect": "Ga and Mn on each other's sites", "charge": 0}, "method": {"name": "r²SCAN supercell, relaxed in a fixed cell", "program": "dft", "known_error": "It wasn't checked against measurement; in our tests larger cells changed it by up to 0.52 eV, and may change it by more where the two atoms aren't neighbours or leave their sites."}, "notes": ["Two nearby atoms of unlike elements, from among Ga, Mn and Ru, were exchanged in an antiferromagnetic supercell of 56 atoms that repeats every 9.4 Å, and all atoms were relaxed in the fixed cell.", "The remaining notes are on the crystal's structure and ground state.", "r²SCAN can give a metal moments that are too large, or that the real one lacks, and can choose the wrong order."], "values": {"energy_to_exchange_two_nearby_atoms_eV": 1.01}, "structure": {"cell": {"a": 5.958}, "sites": [["Ru", "8c", 0.25, 0.25, 0.25], ["Mn", "4a", 0, 0, 0], ["Ga", "4b", 0.5, 0.5, 0.5]], "relaxed_in": "r²SCAN", "starting_structure": "a calculated one from the Materials Cloud three-dimensional crystals database, as copied in the data set Massive Atomic Diversity"}, "ground_state": {"method": "r²SCAN", "program": "dft", "energy_above_hull_meV_per_atom": 0, "magnetic_order": "antiferromagnetic"}, "notes_on_the_results": {"notes": ["The cheapest pair is Ga–Mn (2.98 Å), whose exchange takes 1.01 eV.", "The mean distance to the atoms that were nearest to each site goes from 2.58 to 2.57 Å with Mn on Ga's site (8 Ru) and from 2.58 to 2.59 Å with Ga on Mn's site (8 Ru).", "The exchanged atoms' moments: Mn +3.3 μB, against +3.0 on its own site. Each is counted in a sphere whose size follows the atom's shortest bond, so part of a change can come from that. It has a net moment of 0.62 μB.", "A learned potential (PET-OMat) gave DFT its first guesses, and found no other low minimum by pushing the atoms around this pair, leaving aside any in which it goes back. Also relaxed: Mn–Ru (2.58 Å), 0.37 eV higher. That comparison is only on the relaxation's coarser k-points. A further pair was relaxed only with that potential, which puts Ga–Ru (2.58 Å) higher, though it can misrank them."]}, "run_times": {"this_property": ["The learned potential PET-OMat, relaxations of a supercell with an antisite pair (56 atoms, 3 defect positions): 19 s on 16 vCPUs (AMD EPYC).", "r²SCAN relaxation in a fixed cell, 3 runs (56 atoms, 3×3×3 k-mesh, spin-polarised): from 82 s (5 steps) to 2.4 min (4 steps) on 16 vCPUs (AMD EPYC), summing to 6.0 min.", "r²SCAN single point, 5 runs (spin-polarised): from 12 s (8 atoms, 1,512 k-points) to 10 min (56 atoms, 6×6×6 k-mesh) on 16 vCPUs (AMD EPYC), summing to 14 min.", "r²SCAN single point (8 atoms, 189 k-points, spin-polarised): 12 s on 4 vCPUs (AMD EPYC).", "Together these used 5.4 vCPU-hours.", "Its runs, timed or not, include those on the perfect crystal."]}}